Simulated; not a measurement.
{"formula": "CsAgPuCl5", "space_group": "C2/c", "property": "relaxed structure and formation energy", "method": {"name": "r²SCAN+rVV10", "program": "dft", "known_error": "On compounds of Pa to Cm in our tests, with or without rVV10, it missed over 50 measured formation enthalpies by 0.07 to 0.08 eV per atom and 147 volumes by 2.2% on average."}, "notes": ["A learned potential took the relaxation's first steps, and DFT finished it. No distortion of lower symmetry was looked for, except any that an order of spins or orbitals brings, so the crystal may be unstable against one.", "The values with spin–orbit coupling rest on a further run, with no atom moved and the spins started along c. All the others leave it out. With Pa to Cm we haven't tested the coupling's effect on the formation energy against measurement, and it can differ much between functionals and between programs.", "The hull is built from a list of measured and predicted phases of these elements, in the same method. Most of those were relaxed by a learned potential and then loosely by DFT, which in a few left the potential's cell as it was.", "In our tests the cohesive energies of 22 transition metals missed by 0.4 eV per atom on average, and a compound carries its elements' errors in proportion.", "In our tests the cohesive energies of Th to Cm missed by up to 1 eV per atom.", "The density takes Pu's mass number as 244.", "A label such as Cl1 counts that element's sites, in the structure's order.", "The formation energy is relative to bcc Cs, fcc Ag, distorted δ-Pu (not its usual form, antiferromagnetic in r²SCAN+rVV10, unlike the real metal) and Cl₂ molecules.", "Our list of phases has no other structure of this formula, so none was compared.", "A partly filled 5f shell has several states in r²SCAN, and a calculation can end in one that is up to 0.1 eV per atom above the lowest, with another gap and another ranking of the magnetic orders.", "The moments on plutonium are the spins alone, without the orbital moment, which opposes the spin and is usually as large or larger. The real moments on plutonium, and their order, may be quite different, or they may vanish. With five 5f electrons plutonium's real moment is about 1 μB at most, and with six it is zero, so a larger spin here doesn't mean a larger real moment.", "Plutonium has no stable isotope, so this crystal is radioactive.", "With spin–orbit coupling a gap in r²SCAN+rVV10 is usually too narrow, so it needn't be nearer the real one than the gap without.", "r²SCAN+rVV10 can choose the wrong magnetic order, or give one to a crystal that really has none."], "caution": "Some of these results are doubtful; see the notes after them.", "values": {"formation_energy_eV_per_atom": -1.973, "energy_above_hull_meV_per_atom": 64, "cohesive_energy_eV_per_atom": 3.75, "band_gap_eV": 1.02, "gap_is_direct": true, "least_direct_gap_eV": 1.02, "density_g_per_cm3": 4.24, "volume_Å3_per_atom": 32.4, "magnetic_order": "ferromagnetic", "kind_of_order_is_decided_in_this_method": false, "net_moment_μB_per_formula_unit": 5.0, "formation_energy_with_spin_orbit_eV_per_atom": -1.959, "band_gap_with_spin_orbit_eV": 0.9, "dimensions_of_bonding": 3, "is_polar": false, "nearest_neighbours_Å": {"Ag–Cl": 2.58, "Pu–Cl": 2.7, "Cs–Cl": 3.39}, "neighbours": {"Cs": "9 Cl at 3.39 to 3.91 Å", "Ag": "4 Cl (2 at 2.58 and 2 at 2.60 Å) [AgCl₄, with angles of 93, 105, 118 and 124°]", "Pu": "6 Cl (2 at 2.70 and 4 at 2.72 Å) [PuCl₆ octahedron, angles 83 to 97°]", "Cl1": "2 Pu at 2.72 Å (136° apart) and 1 Cs at 3.39 Å", "Cl2": "1 Ag at 2.58 Å, 1 Pu at 2.70 Å and 2 Cs at 3.40 and 3.82 Å", "Cl3": "1 Ag at 2.60 Å, 1 Pu at 2.72 Å and 2 Cs at 3.48 and 3.91 Å"}, "shortest_distances_of_other_pairs_Å": {"Cs–Ag": 4.0}, "lowest_mixture_of_other_formulas": [{"formula": "Cs2PuCl6", "space_group": "P-3m1", "share_of_atoms": 0.562, "formation_energy_eV_per_atom": -2.354, "structure_is_from": "the Materials Project"}, {"formula": "PuCl3", "space_group": "P6_3/m", "share_of_atoms": 0.25, "formation_energy_eV_per_atom": -2.514, "structure_is_from": "the Materials Project"}, {"formula": "AgCl", "space_group": "Fm-3m", "share_of_atoms": 0.125, "formation_energy_eV_per_atom": -0.673, "structure_is_from": "the Materials Project"}, {"formula": "Ag", "share_of_atoms": 0.062}], "energy_above_that_mixture_meV_per_atom": 64}, "structure": {"cell": {"a": 8.596, "b": 12.445, "c": 10.115, "beta": 106.64}, "sites": [["Cs", "4e", 0, 0.354, 0.25], ["Ag", "4e", 0, 0.6751, 0.25], ["Pu", "4a", 0, 0, 0], ["Cl", "4e", 0, 0.0816, 0.25], ["Cl", "8f", 0.1029, 0.1991, 0.5901], ["Cl", "8f", 0.1886, 0.4318, 0.954]], "relaxed_in": "r²SCAN+rVV10", "before_relaxation": {"source": "a calculated one from the Alexandria database", "space_group": "C2/c", "cell": {"a": 9.234, "b": 12.771, "c": 10.446, "beta": 111.51}, "sites": [["Cs", "4e", 0, 0.3402, 0.25], ["Ag", "4e", 0, 0.69, 0.25], ["Pu", "4a", 0, 0, 0], ["Cl", "4e", 0, 0.0636, 0.25], ["Cl", "8f", 0.0948, 0.198, 0.5878], ["Cl", "8f", 0.2, 0.4372, 0.9276]]}}, "notes_on_the_results": {"notes": ["Through its 4 Cl, Ag shares corners with 4 Pu. Through its 6 Cl, Pu shares corners with 4 Ag and 2 Pu (Pu–Cl–Pu 136°). That count leaves out Cs.", "The magnetic order is undecided, since the lowest states are too close to rank with confidence.", "The band gap is direct, at the zone-boundary point k = (0, 1, 0). Both edges of the gap belong to the majority spin. The valence bands are as high at the zone-boundary point k = (0.5, 0.5, 0), to within 0.01 eV. r²SCAN puts the filled 5f levels of plutonium too high and the empty ones too low, so the real gap may be much wider than r²SCAN's, as it was by 1.5 to 2 eV in our tests of three dioxides. Here k is in the reciprocal axes of the conventional cell."]}, "run_times": {"relaxation_and_ground_state": ["The learned potential PET-OMat, first guess at the structure, which DFT may not use (16 atoms): 8 s on 4 vCPUs (Intel Xeon).", "r²SCAN+rVV10 single point, 16 runs (spin-polarised): from 27 s (16 atoms, 24 k-points, light settings) to 5.2 min (32 atoms, 48 k-points) on 16 vCPUs (Intel Xeon), summing to 31 min.", "r²SCAN+rVV10 single point, 2 runs (16 atoms, 18 k-points, spin-polarised, light settings): 1.8 min each on 4 vCPUs (Intel Xeon).", "r²SCAN+rVV10 relaxation, 2 runs (16 atoms, spin-polarised): 2.3 min (18 k-points, 2 steps) and 15 min (3×3×3 k-mesh, 21 steps) on 16 vCPUs (Intel Xeon).", "r²SCAN+rVV10 single point with band energies, 3 runs (16 atoms, spin-polarised): from 1.8 min (12 k-points, bands at 17 k-points) to 4.0 min (96 k-points, bands at 56 k-points) on 16 vCPUs (Intel Xeon), summing to 8.3 min.", "r²SCAN+rVV10+SOC single point with band energies, 2 runs (16 atoms, 12 k-points): 9.4 min (bands at 17 k-points) and 20 min (with a search for the band edges over many further k-points) on 16 vCPUs (Intel Xeon).", "Together these used 23 vCPU-hours."]}}